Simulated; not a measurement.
{"title": "A matched pair for the selective deposition of Ru: Ru(tmm)(CO)₃, with no inhibitor, on Ru(0001) and on bare Al₂O₃", "precursor": "Ru(tmm)(CO)₃ [tricarbonyl(trimethylenemethane)ruthenium]", "co-reactant": "H₂ [hydrogen]", "series": ["Selective deposition: each precursor, with no inhibitor, on two surfaces. The first is bare Ru(0001), and the second is bare amorphous Al₂O₃", "Selective deposition: Ru(tmm)(CO)₃ [tricarbonyl(trimethylenemethane)ruthenium], with no inhibitor, on two surfaces. The first is bare Ru(0001), and the second is each member in turn"], "method": "Plane-wave PAW DFT, on periodic slabs. Learned potentials quenched any glass and proposed the poses and paths, and r²SCAN+rVV10 refined the lowest, so it gives the structures, bond lengths and charges. The other functionals' energies are single points on those structures, with hybrids only where the slab has a gap. A lower pose or path may exist, and only a few sorts of first reaction were searched.", "known_errors": "Such calculations failed our test of whether they predict a measured selectivity. A kinetic rule, which we fixed beforehand, turned their energies into a call of growth on one surface, on the other, or with no selectivity. It was right for 22 of 50 published cases (44%), where always saying “no selectivity” is right for 25. Of the 25 selective cases it got 6 and had 3 backwards, and it called 9 of the other 25 selective. Where all the functionals agreed it was right for 19 of 38. On 24 further cases it got 11, as does that same guess. This tests the slabs, the energies and that rule together, and says nothing of any one energy's accuracy. The simpler comparisons of rates that are given here weren't tested themselves, and neither they nor the methods' agreement should be read as a forecast of whether or where a film grows. Each surface is one small, ideal patch, which is taken to stay as it is. A rate is that of the most reactive site that was found, however scarce, so a face with few such sites can seem as reactive as one with many. Steps, grain boundaries, dirt, later reactions, the precursor's decomposition in the gas and the growth of nuclei are left out, so a ratio of first steps' rates isn't a film's selectivity. This method's transition states missed our check against measurements: r²SCAN+rVV10 put 18 of 19, mostly of small molecules on silicon and metals, lower against the gas than experiments do, and was off by 0.38 eV on average (76% of their mean size, or 3.7 decades in a rate at 250 °C), and rev-vdW-DF2 by 0.30 eV (59%). A second check judged r²SCAN+rVV10's mean errors by pass marks that we fixed beforehand. Its measurements are mostly of small molecules, and its desorptions mostly of weakly bound ones, near 200 K. The 55 free-energy barriers to desorption from metals were 22% off, mostly too high, which passes, but is no better than guessing one value for all (rev-vdW-DF2 was 30% off, mostly too low, and misses). Without Au and Ag r²SCAN+rVV10's error is 32%, which would miss. The 31 on bare oxides and graphite were 18% off, which passes (rev-vdW-DF2 was 29% off, and misses). The 20 prefactors of desorption were 1.5 decades off, mostly too high, which only just passes, but is no better than guessing one value for all. The 16 free-energy barriers to a first reaction on metals were 26% off, mostly too low, which misses (rev-vdW-DF2 was 26% off, mostly too low, and misses). The 14 free-energy barriers to a layer's decomposition on metals were 51% off, mostly too high, which misses, and is no better than guessing one value for all (rev-vdW-DF2 was 50% off, and misses). The worst was four times too high, in a perfect layer that left its fragments no free site, and 3 more layers gave no value. The 10 chances that a precursor reacts at a collision were 4.2 decades off, too high in 8, which misses, and is no better than guessing one value for all (rev-vdW-DF2 was 4.0 decades off, too high in 8, and misses). About half of those references are our estimates from the dose that saturates a face, whereas the calculation is for its best site. The 12 chances that H₂ or CH₄ reacts at a collision with a metal were 1.6 decades off, too high in 12, which passes (rev-vdW-DF2 was 1.0 decades off, too high in 10, and passes). The 43 full layers' densities were 27% off, which misses. On metals the outcome was right for 42 of 43 molecules that react on heating, and 18 of 27 that leave whole, which misses. Another 5 of its slowest cases hadn't ended. No rate was checked for a precursor of Mo, Ru or Hf, on a native oxide, or for any precursor on a layer. ", "definitions": "Energies are electronic ones, in eV, with no zero-point term. A binding energy, a top and a reaction energy count from the surface and the molecule apart, and are negative where they lie lower. A reaction's top is its highest saddle, or what stands in for one, and its products may lie higher still. Its barrier is that top above the whole molecule's bound state, as it's given. No barrier was searched between that state and the gas or a path's start, so the desorption barrier is taken as the binding's size. A reaction's values are those of the site where its path was followed, and its product may lie lower at another. A table of the fastest reaction's rates takes each method's own fastest at each temperature. A star marks what is bound to the surface, and ·H a molecule or ligand that has taken up a hydrogen.", "rates": {"about": "Rates are by transition-state theory, from each named method's energies on r²SCAN+rVV10's structures, with a value for each temperature. The spread is the range of the methods' logarithms. rev-vdW-DF2 and optB88-vdW are close kin, so their agreement shows little. Gases are ideal, with their translation, rigid rotation, symmetry number and spin. Calculated vibrations are r²SCAN+rVV10's harmonic ones, of the whole molecule and of the surface's light atoms that it engages. A small imaginary one counts as real, and any under 50 cm⁻¹ is raised to that. Estimated vibrations come from a rule of ours, which turns a gas's rigid motions into soft vibrations and is fitted to calculated ones, so their prefactors are only typical ones. On 919 calculated states, most of them outside that fit, it misses the free energy's thermal part by 12% on average (about 13-fold in a rate at 280 °C), and by far more with bulky ligands, so it's shifted to match a like calculated state where there is one. Every site is taken to cover 0.2 nm², to match the calculated one, to ignore its neighbours and to trap each molecule that strikes it while it's empty. Desorption follows from that by detailed balance. “At once” marks a constant over kT/h, about 10¹³ s⁻¹, where this theory fails and no spread is given. A reaction's rate is how fast an unreacted site is converted for good, if that were its only reaction. A product can fall back until its by-product leaves, or until a further step uses it up, which is assumed to take a second. Only the time that a site spends unreacted is counted, so a rate can exceed that step's. An H atom that splits off an arriving molecule on a metal is assumed not to return. The rate includes the wait for a molecule, so it can't exceed the collisions, and methods that all reach that limit may still differ on the barrier. Tunnelling, other conformers and a weakly bound molecule's free gliding are left out, so the spread isn't the whole error. These are single steps on an ideal face, and not rates of growth.", "celsius": [150, 250, 350], "pressures_Pa": {"precursor": 10, "co-reactant": 100}}, "surfaces": {"Ru(0001)": {"is": "bare Ru(0001)", "work_function_eV": {"r²SCAN+rVV10": 5.15}}, "bare Al₂O₃": {"is": "bare amorphous Al₂O₃", "note": "This is one patch of 1.1 nm² of one glass, whose sites differ from each other and from other patches'.", "slab's_band_edges_from_the_vacuum_eV": {"r²SCAN+rVV10": {"highest_filled": -7.2, "lowest_empty": -2.87}, "HSE06-D3(BJ)": {"highest_filled": -8.03, "lowest_empty": -2.64}}}}, "precursor_on_the_clean_surfaces": {"Ru(0001)": {"cell": "1.01 nm², 64 atoms before the gas, 3×3 k-points and 540 eV", "doubts": ["Some of these results are doubtful; see the notes after them."], "whole_molecule": {"held_by": "10 bonds between its C and the face's Ru, 3 bonds between its Ru and the face's Ru and 1 bond between its O and the face's Ru", "shortest_distances_Å": {"its C to the face's Ru": 2.0, "its Ru to the face's Ru": 2.66, "its O to the face's Ru": 2.19}, "its_most_stretched_bond": "Ru–C, by 61%", "bader_charge_of_the_bound_molecule_e": -1.39, "binding_energy_eV": {"r²SCAN+rVV10": -4.17, "rev-vdW-DF2": -3.54, "optB88-vdW": -3.2, "spread": "0.97 eV (23%)"}, "vibrations": "calculated", "desorption": {"log10_prefactor_per_second_at_250_C": 18.9, "log10_rate_constant_per_second": {"r²SCAN+rVV10": [-32.3, -22.5, -15.8], "rev-vdW-DF2": [-24.7, -16.3, -10.7], "optB88-vdW": [-20.7, -13.1, -8.0], "spread": [11.6, 9.4, 7.8]}}}, "fastest_reaction_by_r²SCAN+rVV10_at_250_C": {"equation": "Ru(tmm)(CO)₃ → C₇H₅O₃Ru* + H*, by C–H scission", "doubts": ["Its top is the highest structure on the lowest way through all that DFT's search calculated, and may be no true saddle.", "Some of these results are doubtful; see the notes after them."], "sort": "scission of one of its C–H bonds", "lengths_at_its_top_Å": {"C–H, parting": 1.57}, "bader_charge_of_the_gas's_atoms_at_its_end_e": -1.74, "barrier_eV": {"r²SCAN+rVV10": 0.26, "rev-vdW-DF2": 0.26, "optB88-vdW": 0.31, "spread": "0.05 eV (19%)"}, "top_eV": {"r²SCAN+rVV10": -3.91, "rev-vdW-DF2": -3.27, "optB88-vdW": -2.89, "spread": "1.02 eV (26%)"}, "reaction_energy_eV": {"r²SCAN+rVV10": -4.55, "rev-vdW-DF2": -3.88, "optB88-vdW": -3.49, "spread": "1.06 eV (23%)"}, "vibrations": "calculated", "log10_prefactor_per_second_at_250_C": 13.1, "notes_on_the_results": {"doubts": ["An approximate top stands in for its transition state, so its rate is rough."]}}, "log10_rate_of_the_fastest_reaction_per_site_per_second": {"r²SCAN+rVV10": [4.2, 4.2, 4.1], "rev-vdW-DF2": [4.2, 4.2, 4.1], "optB88-vdW": [4.2, 4.2, 4.1], "spread": [0.0, 0.0, 0.0]}, "other_reactions": [{"equation": "Ru(tmm)(CO)₃ → Ru(tmm)(CO)₂* + CO*", "doubts": ["Some of these results are doubtful; see the notes after them."], "r²SCAN+rVV10": {"top_eV": -3.94, "reaction_energy_eV": -4.26}, "notes_on_the_results": {"doubts": ["At 250 °C its product mostly falls back.", "Its top has no imaginary vibration among the atoms that were moved, so it's very flat, or needs more of the face to move.", "Its reaction energy is that of a lower form of the product, to which no way was calculated."]}}], "notes_on_the_results": {"doubts": ["The bound molecule has a bond far longer than in the gas (Ru–C, by 61%), so it's only loosely called whole. Its binding, and the barriers that count from it, are those of a molecule that has already opened or partly come apart."]}}, "bare Al₂O₃": {"cell": "1.11 nm², 99 atoms before the gas, 1×1 k-points and 540 eV", "doubts": ["Some of these results are doubtful; see the notes after them."], "whole_molecule": {"held_by": "1 bond between its C and the face's Al and 1 bond between its Ru and the face's O", "shortest_distances_Å": {"its C to the face's Al": 2.02, "its Ru to the face's O": 2.17}, "its_most_stretched_bond": "Ru–C, by 53%", "bader_charge_of_the_bound_molecule_e": -0.11, "binding_energy_eV": {"r²SCAN+rVV10": -1.39, "rev-vdW-DF2": -1.17, "optB88-vdW": -1.42, "HSE06-D3(BJ)": -1.43, "ωB97M-V": -1.36, "spread": "0.26 eV (19%)"}, "vibrations": "calculated", "desorption": {"log10_prefactor_per_second_at_250_C": 18.1, "log10_rate_constant_per_second": {"r²SCAN+rVV10": [2.7, 5.7, 7.6], "rev-vdW-DF2": [5.3, 7.8, 9.4], "optB88-vdW": [2.3, 5.3, 7.4], "HSE06-D3(BJ)": [2.2, 5.2, 7.3], "ωB97M-V": [3.0, 6.0, 7.9], "spread": [3.1, 2.6, 2.1]}}}, "fastest_reaction_by_r²SCAN+rVV10_at_250_C": {"equation": "Ru(tmm)(CO)₃ → Ru(tmm)(CO)₂* + CO", "sort": "loss of its CO to the gas", "lengths_at_its_top_Å": {"Ru–C, parting": 3.34, "Ru–O, forming": 2.08}, "barrier_eV": {"r²SCAN+rVV10": 1.41, "rev-vdW-DF2": 1.36, "optB88-vdW": 1.3, "HSE06-D3(BJ)": 1.32, "ωB97M-V": 1.19, "spread": "0.22 eV (16%)"}, "top_eV": {"r²SCAN+rVV10": 0.02, "rev-vdW-DF2": 0.2, "optB88-vdW": -0.12, "HSE06-D3(BJ)": -0.11, "ωB97M-V": -0.17, "spread": "0.37 eV"}, "reaction_energy_with_the_by_product_in_the_gas_eV": {"r²SCAN+rVV10": 0.19, "rev-vdW-DF2": 0.33, "optB88-vdW": 0.07, "HSE06-D3(BJ)": 0.04, "ωB97M-V": -0.04, "spread": "0.37 eV (195%)"}, "desorption_barrier_of_the_by_product_eV": {"r²SCAN+rVV10": 0.24, "rev-vdW-DF2": 0.18, "optB88-vdW": 0.24, "HSE06-D3(BJ)": 0.22, "ωB97M-V": 0.17, "spread": "0.07 eV (29%)"}, "vibrations": "calculated", "log10_prefactor_per_second_at_250_C": 14.7}, "log10_rate_of_the_fastest_reaction_per_site_per_second": {"r²SCAN+rVV10": [-2.0, -0.3, -0.1], "rev-vdW-DF2": [-2.5, -1.9, -1.5], "optB88-vdW": [-0.7, 1.1, 1.0], "HSE06-D3(BJ)": [-0.5, 1.0, 1.0], "ωB97M-V": [0.7, 1.6, 1.4], "spread": [3.2, 3.5, 2.9]}, "other_reactions": [{"equation": "Ru(tmm)(CO)₃ → RuC₇H₆O₃*, with new covalent bonds", "r²SCAN+rVV10": {"top_eV": -0.67, "reaction_energy_eV": -1.21}, "notes_on_the_results": {"doubts": ["At 250 °C its product mostly falls back."]}}], "notes_on_the_results": {"doubts": ["The bound molecule has a bond far longer than in the gas (Ru–C, by 53%), so it's only loosely called whole. Its binding, and the barriers that count from it, are those of a molecule that has already opened or partly come apart."]}}}, "co_reactant_on_the_clean_surface": {"Ru(0001)": {"cell": "1.01 nm², 64 atoms before the gas, 3×3 k-points and 510 eV", "doubts": ["Some of these results are doubtful; see the notes after them."], "whole_molecule": {"held_by": "2 bonds between its H and the face's Ru", "shortest_distances_Å": {"its H to the face's Ru": 1.7}, "its_most_stretched_bond": "H–H, by 28%", "bader_charge_of_the_bound_molecule_e": -0.07, "binding_energy_eV": {"r²SCAN+rVV10": -0.68, "rev-vdW-DF2": -0.51, "optB88-vdW": -0.43, "spread": "0.25 eV (37%)"}, "vibrations": "calculated", "desorption": {"log10_prefactor_per_second_at_250_C": 14.7, "log10_rate_constant_per_second": {"r²SCAN+rVV10": [7.1, 8.5, 9.5], "rev-vdW-DF2": [9.1, 10.2, 10.9], "optB88-vdW": [10.1, 11.0, 11.6], "spread": [3.0, 2.5, 2.1]}}}, "fastest_reaction_by_r²SCAN+rVV10_at_250_C": {"equation": "H₂ → H* + H*", "doubts": ["Some of these results are doubtful; see the notes after them."], "sort": "scission of its H–H bond", "lengths_at_its_top_Å": {"H–H, parting": 1.17}, "bader_charge_of_the_gas's_atoms_at_its_end_e": -0.56, "barrier_eV": {"r²SCAN+rVV10": 0.02, "rev-vdW-DF2": 0.03, "optB88-vdW": 0.04, "spread": "0.02 eV"}, "top_eV": {"r²SCAN+rVV10": -0.66, "rev-vdW-DF2": -0.48, "optB88-vdW": -0.38, "spread": "0.28 eV (42%)"}, "reaction_energy_eV": {"r²SCAN+rVV10": -1.38, "rev-vdW-DF2": -1.17, "optB88-vdW": -1.04, "spread": "0.34 eV (25%)"}, "vibrations": "calculated", "notes_on_the_results": {"doubts": ["By r²SCAN+rVV10 at 250 °C its H could return within a second, so its rate holds only if that H is carried off."]}}, "log10_rate_of_the_fastest_reaction_per_site_per_second": {"r²SCAN+rVV10": [6.3, 6.2, 6.2], "rev-vdW-DF2": [6.3, 6.2, 6.2], "optB88-vdW": [6.3, 6.2, 6.2], "spread": [0.0, 0.0, 0.0]}, "notes_on_the_results": {"doubts": ["The bound molecule has a bond far longer than in the gas (H–H, by 28%), so it's only loosely called whole."]}}}, "comparison": {"about": "These are calculated steps on ideal slabs, and no forecast of whether or where a film grows, even where the methods agree. A rule that we built on such steps called 22 of 50 published cases of selective deposition rightly (44%), where always saying “no selectivity” gets 25. What follows comes from the same states as the rates above. The precursor's uptake is how often an empty site gains it for at least a second. Where the bound molecule stays that long, every collision is assumed to count, less any that a calculated saddle before that state turns back. Otherwise it's the collisions times the chance of its likeliest reaction that leaves its central atom there. It has a range where a product can fall back or carry that atom off, or where the whole molecule, if it ignored its neighbours, would fill most sites but leaves within a second, as the further step that uses that state up takes a second or no time. Where r²SCAN+rVV10 has a by-product leave within that second, its calculated exit is the further step, and gives no range.", "log10_of_the_precursor's_uptake_on_Ru(0001)_over_that_on_bare Al₂O₃": {"r²SCAN+rVV10": ["0.0 to 4.6", "0.3 to 4.4", "0.9 to 4.2"], "rev-vdW-DF2": ["0.7 to 6.7", "1.6 to 6.1", "2.2 to 5.7"], "optB88-vdW": ["0.0 to 3.0", "0.3 to 3.1", "0.9 to 3.1"], "spread": [3.7, 3.0, 2.6]}, "at_250_C": "By r²SCAN+rVV10, on Ru(0001) the precursor binds by 4.2 eV and stays, and is assumed to be taken up at every collision, which is an upper limit, as any barrier on its way in is left out. On Ru(0001) its bound state already has a bond far longer than in the gas, and so is partly reacted. On bare Al₂O₃ the precursor is taken up by reacting (Ru(tmm)(CO)₃ → Ru(tmm)(CO)₂* + CO), at about 10^0 s⁻¹, or at about 10^4 s⁻¹ if the product of another path (Ru(tmm)(CO)₃ → RuC₇H₆O₃*, with new covalent bonds), which can fall back, is used up at once. Its calculated uptake is left undecided between the two by r²SCAN+rVV10 and optB88-vdW, but at least tenfold faster on Ru(0001) by rev-vdW-DF2. It's over 1 s⁻¹ on both by optB88-vdW."}}